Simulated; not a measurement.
{"formula": "Ru2Ge3", "space_group": "Pbcn", "property": "lattice thermal conductivity", "of": {"temperature_K": 600}, "method": {"name": "the phonons' Boltzmann equation with three-phonon, four-phonon and isotope scattering, and wave-like tunnelling between branches, on forces from r²SCAN", "program": "The DFT code, phono3py 4.13 and FourPhonon 1.3, with our own scripts for the force constants", "known_error": "In our test of r²SCAN near 300 K on 44 crystals that are bonded in three dimensions, it lay typically 13% above single crystals' measured values and 50% above polycrystals', and one in ten was off by a factor of 2."}, "notes": ["The conductivity is a mean over directions, for the perfect lattice as it is at 0 K, whether or not that survives to this temperature.", "The force constants were fitted to the forces in 36 randomly displaced supercells, with Born charges found by perturbation theory with r²SCAN.", "The strongest bonds set the cubic forces' share, which says little of a loosely held atom.", "The carriers' medians are weighted by the heat that each mode carries, and that of the free path needn't be the product of the other two. These medians follow whichever modes still carry the heat, so more scattering can raise them.", "Branches are counted from the lowest at each wavevector.", "The phonons' mesh has 105 wavevectors, and a listed mode's share of the heat is that of all its equivalent wavevectors together. The modes nearest Γ also stand for the longer waves that the mesh misses, so their shares, and those of the lowest frequencies, depend on the mesh.", "Tunnelling between branches is in the conductivity, and is left out of the shares of the heat and of the medians.", "An element's sites are numbered in the order in which the structure lists them.", "Wavevectors q are in the reciprocal axes of the conventional cell.", "The remaining notes are on the crystal's structure and ground state.", "In an intermetallic compound, boride, carbide or silicide of a transition metal, the gap in r²SCAN can be too wide as well as too narrow."], "values": {"conductivity_W_per_m_K": 1.6, "conductivity_by_axis_W_per_m_K": {"a": 1.5, "b": 1.6, "c": 1.6}, "isotopically_pure_conductivity_W_per_m_K": 1.6, "conductivity_in_100_nm_grains_W_per_m_K": 1.4, "conductivity_by_axis_within_one_100_nm_grain_W_per_m_K": {"a": 1.4, "b": 1.4, "c": 1.5}, "frequency_below_which_heat_is_carried_in_100_nm_grains_cm-1": {"50%": 68, "90%": 201}, "percent_of_heat_by_the_lowest_three_branches_in_100_nm_grains": 47, "lattice_thermal_diffusivity_mm2_per_s": 0.58, "isochoric_heat_capacity_MJ_per_m3_K": 2.67, "heat_carriers": {"median_free_path_nm": 10, "median_speed_km_per_s": 2.9, "median_lifetime_ps": 3.2, "percent_of_heat_capacity_that_carries_half_the_heat": 0.4}, "frequency_below_which_heat_is_carried_cm-1": {"50%": 49, "90%": 188}, "percent_of_heat_by_frequency_cm-1": {"0 to 50": 50, "50 to 75": 11, "75 to 100": 9, "100 to 125": 9, "125 to 150": 4, "150 to 175": 4, "175 to 200": 4, "200 to 225": 3, "225 to 250": 2, "over 250": 4}, "percent_of_heat_by_branch": {"1": 28, "2": 18, "3": 8, "4": 1, "5": 1, "6": 1, "7 to 120": 42}, "modes_that_carry_the_most_heat": [{"branch": 3, "at": "q = (0, 1/5, 0)", "equivalent_wavevectors": 2, "frequency_cm-1": 42, "speed_km_per_s": 5.6, "lifetime_ps": 10, "percent_of_heat": 6.7}, {"branch": 1, "at": "q = (1/3, 0, 1/7)", "equivalent_wavevectors": 4, "frequency_cm-1": 39, "speed_km_per_s": 3.0, "lifetime_ps": 13, "percent_of_heat": 5.5}, {"branch": 1, "at": "q = (1/3, 1/5, 0)", "equivalent_wavevectors": 4, "frequency_cm-1": 38, "speed_km_per_s": 2.9, "lifetime_ps": 9.5, "percent_of_heat": 3.9}, {"branch": 1, "at": "q = (0, 1/5, 0)", "equivalent_wavevectors": 2, "frequency_cm-1": 25, "speed_km_per_s": 3.3, "lifetime_ps": 17, "percent_of_heat": 3.8}, {"branch": 1, "at": "q = (0, 1/5, 1/7)", "equivalent_wavevectors": 4, "frequency_cm-1": 35, "speed_km_per_s": 2.9, "lifetime_ps": 10.0, "percent_of_heat": 3.6}, {"branch": 2, "at": "q = (0, 1/5, 0)", "equivalent_wavevectors": 2, "frequency_cm-1": 25, "speed_km_per_s": 3.4, "lifetime_ps": 14, "percent_of_heat": 3.2}, {"branch": 1, "at": "q = (1/3, 0, 0)", "equivalent_wavevectors": 2, "frequency_cm-1": 32, "speed_km_per_s": 3.1, "lifetime_ps": 10, "percent_of_heat": 3.2}, {"branch": 2, "at": "q = (0, 1/5, 1/7)", "equivalent_wavevectors": 4, "frequency_cm-1": 36, "speed_km_per_s": 3.1, "lifetime_ps": 8.0, "percent_of_heat": 3.2}], "heat_capacity_weighted_anharmonic_linewidth_percent_of_frequency": 3.4, "cubic_forces_at_classical_thermal_displacements_percent_of_harmonic": 19, "four_phonon_percent_of_heat_carrying_phonons_scattering": 12, "tunnelling_percent_of_conductivity": 41}, "structure": {"cell": {"a": 11.462, "b": 9.248, "c": 5.726}, "sites": [["Ru", "4c", 0, 0.0434, 0.25], ["Ru", "4c", 0, 0.5741, 0.25], ["Ru", "8d", 0.2462, 0.1877, 0.2414], ["Ge", "8d", 0.074, 0.2158, 0.9591], ["Ge", "8d", 0.1344, 0.3989, 0.4025], ["Ge", "8d", 0.1749, 0.0666, 0.5878]], "relaxed_in": "r²SCAN", "starting_structure": "a calculated one from the Materials Project"}, "ground_state": {"method": "r²SCAN", "program": "dft", "energy_above_hull_meV_per_atom": 0, "magnetic_order": "none"}, "notes_on_the_results": {"notes": ["The conductivity would be 15% higher without four-phonon scattering, and unchanged in the relaxation-time approximation.", "Our own correction for the longest sound waves, which phono3py's mesh samples poorly, gives 11% of the conductivity.", "The grains' walls are taken to scatter every phonon. The conductivity in grains includes 0.63 W/(m K) of tunnelling, which was calculated again with the walls' scattering added to the modes' widths. The values by axis within one grain include tunnelling.", "Tunnelling isn't calculated again for the mean values without four-phonon scattering and with one isotope of each element, but is held at 0.63 W/(m K).", "By the fitted force constants, the lowest optical mode at Γ is 54 cm⁻¹, with 94% of its kinetic energy on Ge (42% on Ge2 and 30% on Ge1); and the lowest mode of the waves that double the cell, at q = (1/2, 0, 0), is 46 cm⁻¹, moving the atoms mostly along c, with 56% of its kinetic energy on Ge (21% on Ge1 and 18% on Ge3) and 44% on Ru (23% on Ru3 and 11% on Ru1). A mode can be low because its atoms are heavy, so these shares needn't show which atom is held most loosely.", "A separate calculation of its harmonic spectrum, by frozen waves, found no imaginary mode at its own wavevectors."]}, "run_times": {"this_property": ["Drawing of randomly displaced supercells: 3 s on 4 vCPUs (AMD EPYC).", "r²SCAN single point, 40 runs: from 36 s (200 atoms, 2 k-points) to 3.6 min (200 atoms, 6 k-points) on 16 vCPUs (AMD EPYC), summing to 53 min.", "r²SCAN DFPT permittivity and Born charges with their ground state (40 atoms, 72 k-points, further k-points of its own for the field's response): 7.0 min on 16 vCPUs (AMD EPYC).", "phono3py and FourPhonon, phonon Boltzmann transport with three-phonon scattering and randomly sampled four-phonon processes, after a fit of force constants to given forces (40 atoms, 105 three-phonon q-points): 7.7 min on 16 vCPUs (AMD EPYC).", "Together these used 18 vCPU-hours."]}}